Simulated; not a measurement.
{"formula": "Ca5Sn2As6", "space_group": "Pbam", "property": "point defect", "of": {"defect": "Pm on Ca's site", "site": ["Ca", "4g", 0.128, 0.5656, 0]}, "method": {"name": "HSE06 supercell at one k-point, with the atoms held where r²SCAN+rVV10 left them after a search in PBEsol, and corrected for its size, with the 4f electrons of Pm held in the core, as many as Pm³⁺ has", "program": "VASP 6.6.1, with our DFT code for the band gap and the permittivities, and pydefect 0.10.1 for the correction", "known_error": "This sort of defect wasn't checked systematically, but donors' levels deeper than 0.1 eV were 0.3 eV from measured ones on average, and anion vacancies' 0.5 eV; any level at which the 4f shell of Pm gains or loses an electron is missing, and so is any charge that needs one."}, "notes": ["Only the nearest neighbours are listed, so longer bonds may be left out.", "A shallow level's depth isn't the hybrid's own, since the model takes its mass and permittivity from the study in r²SCAN."], "caution": "Some of these results are doubtful; see the notes after them.", "values": {"host_band_gap_eV": 0.8, "stable_charges": [1, 0], "further_charges_may_be_stable": true, "transition_levels": [{"charges": "+1/0", "above_valence_band_eV": 0.8, "below_conduction_band_eV": 0.0, "kind": "shallow donor"}]}, "structure": {"cell": {"a": 11.806, "b": 13.577, "c": 4.124}, "sites": [["Ca", "2a", 0, 0, 0], ["Ca", "4g", 0.1234, 0.2396, 0], ["Ca", "4g", 0.128, 0.5656, 0], ["Sn", "4h", 0.2141, 0.8927, 0.5], ["As", "4g", 0.1259, 0.7982, 0], ["As", "4h", 0.0674, 0.3877, 0.5], ["As", "4h", 0.1693, 0.0808, 0.5]], "relaxed_in": "r²SCAN+rVV10", "starting_structure": "a calculated one from the Materials Project"}, "ground_state": {"method": "r²SCAN+rVV10", "program": "our DFT code", "energy_above_hull_meV_per_atom": 0, "magnetic_order": "none"}, "notes_on_the_results": {"notes": ["Charges from +1 to −1 were calculated, in a supercell of 78 atoms whose images lie 11.8 Å apart. There, at one mean-value k-point, away from Γ, VASP relaxed twelve defect structures with PBEsol, and then, with r²SCAN+rVV10, the best at each charge that the defect held. A relaxation stops, often at its first step in the second functional, once it is predicted to gain under 4 meV more in the first or 8 meV in the second, and that gain is counted. One that runs out of steps may have up to 50 meV left. The size correction (after Kumagai and Oba) uses a static permittivity of 18 to 21 by axis. Of three sites it is on the one that is lowest at a charge of +1, by 0.01 and 0.14 eV in PBEsol. Its other charges were started only there, and on another site its levels may differ.", "VASP then ran HSE06 on two of the defect's structures and on the perfect cell, with the atoms held. Those are the states that were stable in r²SCAN or might become so, and the hybrid hasn't tested any other charge. The valence-band top is the perfect cell's highest level, moved by r²SCAN's step from its k-point to the true top, and the gap of 0.8 eV is HSE06's by our DFT code. These values leave out spin–orbit coupling, which hardly changes the ground state's gap.", "As the Fermi level rises through the gap, the defect's charge goes from +1 to 0. (+1/0) is shallow: no deeper state of its electron was found, and a hydrogen-like model with a calculated band mass of 0.19 free-electron masses binds it by under 0.01 eV. No negative state was found to be stable in the gap.", "Counting from the valence-band top, the study from r²SCAN+rVV10's energies, in the same gap, has (+1/0) shallow, under 0.01 eV from the conduction-band bottom by a hydrogen-like model.", "At a charge of +1, it has 7 As at 3.09 to 3.17 Å, 2 Ca at 3.56 to 3.87 Å and 2 Sn at 3.67 Å, where Ca had 7 As at 3.16 to 3.26 Å, 2 Ca at 3.51 to 3.77 Å and 2 Sn at 3.64 Å.", "The 4f electrons of Pm are held in the core, so any band edge, level or trapping that they would bring is left out. At a charge of −1 the extra electrons spread widely from each of the search's usual starting structures that settled in PBEsol, whose conduction band lies too low. So four distorted starting structures were relaxed again at a k-point where that band lies 0.30 eV higher. The lowest structure that kept those electrons localised gave no such state back at the usual k-point, with its atoms held. A DX centre isn't ruled out.", "The remaining notes are on the crystal's structure and ground state.", "At its size, the gap in r²SCAN+rVV10 is typically 20 to 40% too narrow, by our tests, and can be under half the real one."]}, "run_times": {"this_property": ["Our DFT code, r²SCAN single point (26 atoms, 20 k-points): 49 s on 4 vCPUs (AMD EPYC).", "Our DFT code, r²SCAN single point (26 atoms, 72 k-points): 22 s on 16 vCPUs (AMD EPYC).", "Our DFT code, r²SCAN single point with band energies, 2 runs (26 atoms, 40 k-points): 20 s (bands at 21 k-points) and 45 s (bands at 75 k-points) on 16 vCPUs (AMD EPYC).", "Our DFT code, HSE06 single point with band energies (26 atoms, 24 k-points, bands at 7 k-points): 7.2 min on 32 vCPUs (AMD EPYC).", "Our DFT code, r²SCAN single point with band energies (26 atoms, 32 k-points, bands at 4 k-points): 47 s on 4 vCPUs (AMD EPYC).", "Our DFT code, r²SCAN DFPT Γ-point phonons, permittivity and Born charges with their ground state (26 atoms, 72 k-points, further k-points of its own for the field's response): 9.7 min on 16 vCPUs (AMD EPYC).", "pydefect, finite-size charge corrections, 14 runs: 2 to 4 s each on 4 vCPUs, summing to 35 s.", "Its runs, timed or not, include those on the perfect crystal, and the semilocal search for the defect's structures."]}}